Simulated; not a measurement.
{"formula": "CuSCN", "space_group": "P6_3mc", "property": "piezoelectric response", "method": {"name": "r²SCAN, from the Berry phases and stresses of strained cells, the Born charges and the vibrations at Γ, at 0 K", "program": "dft", "known_error": "In our tests of r²SCAN on three crystals like wurtzite, d₃₃ was 2 to 20% from the measured one, and a soft crystal's coefficients, or those whose electrons' and atoms' parts largely cancel, can be much further off."}, "notes": ["The coefficients are the independent ones of one domain, in Voigt's notation, with x along a and y in the plane of a and b. e is for a held strain, and d for a free crystal.", "The remaining notes are on the crystal's structure and ground state.", "r²SCAN puts Cu's and Ag's filled d levels too high, so such a compound's gap is typically 0.6 to 1.1 eV too narrow, and can close."], "caution": "Some of these results are doubtful; see the notes after them.", "structure": {"cell": {"a": 3.789, "c": 10.915}, "sites": [["Cu", "2b", "1/3", "2/3", 0], ["C", "2b", "1/3", "2/3", 0.2793], ["N", "2b", "1/3", "2/3", 0.1726], ["S", "2b", "1/3", "2/3", 0.4315]], "relaxed_in": "r²SCAN", "starting_structure": "a calculated one from the Materials Project"}, "values": {"largest_longitudinal_e_C_per_m2": 0.06, "largest_longitudinal_d_pC_per_N": 1.0, "largest_shear_d_pC_per_N": 2.9, "size_of_hydrostatic_d_pC_per_N": 0.9, "largest_longitudinal_g_mV_m_per_N": 20.6, "largest_thickness_coupling_k2_percent": 0.0, "largest_shear_thickness_coupling_k2_percent": 0.2, "largest_clamped_film_e31f_C_per_m2": 0.07, "largest_harvesting_figure_GPa": 0.1, "e_C_per_m2": {"e15": 0.02, "e31": -0.04, "e33": -0.06}, "d_pC_per_N": {"d15": 2.9, "d31": -0.4, "d33": -0.2}, "elastic_constants_GPa": {"C11": 57.5, "C12": 33.7, "C13": 35.8, "C33": 222, "C44": 8.2}}, "ground_state": {"method": "r²SCAN", "program": "dft", "energy_above_hull_meV_per_atom": 286, "magnetic_order": "none"}, "notes_on_the_results": {"notes": ["The longitudinal e is largest in size along c, at −0.06 C/m². Of that, −0.25 comes from the electrons with the atoms held, and +0.19 from the atoms' shifts, to which the vibration at 276 cm⁻¹ (47% Cu and 38% S, by kinetic energy) gives +0.25.", "A plate's most nearly longitudinal thickness vibration has a coupling k² of under 0.1%, however the plate is cut. A shear thickness vibration's k² is up to 0.2%, with the normal along any direction normal to c. Its motion is along (x, y, z) = (0.00, 0.00, 1.00) if the normal lies along x, with an e of 0.02 C/m² in size and a stiffness at zero field of 8.2 GPa. The static permittivity along that normal is 4.8.", "In a film that its substrate holds in the plane, the transverse coefficient e₃₁,f, which is the charge on its faces for a stretch in the plane, is up to 0.07 C/m² in size, with the film's normal along any direction 78° from c. With that normal, e₃₁,f is −0.07 C/m² for a stretch along (x, y, z) = (−0.21, 0.00, 0.98) if the normal lies between x and z, against −0.01 for one across that. Of the −0.07, −0.21 comes from the electrons with the atoms held, and +0.14 from the atoms' shifts. The harvesting figure e₃₁,f²/ε is up to 0.1 GPa, with the normal along any direction 78° from c, where the film's relative permittivity is 4.8.", "In size, the largest longitudinal d is 1.0 pC/N, along any direction 56° from c. The largest voltage coefficient g of a plate with electrodes on its faces, which is d over the free crystal's permittivity, both along its normal, is 20.6 mV m/N, along any direction 58° from c. The largest shear coefficient of any cut is 2.9 pC/N in size, with the field along any direction normal to c, and the shear in a plane that contains the field. The hydrostatic coefficient, which is the polarisation that an equal pressure on all sides gives, is 0.9 pC/N in size. For a field along the polar axis, in whichever sense gives the larger result, the least of the three principal strain coefficients is 0.2 pC/N. That is no further from zero than its error of 0.8 pC/N, so its sign isn't settled.", "No total e here reaches 0.1 C/m², and two programs' values can differ by 0.02 C/m², so e and the figures that follow from it are rough."]}, "run_times": {"this_property": ["r²SCAN DFPT Γ-point phonons, permittivity and Born charges with their ground state (8 atoms, 147 k-points, further k-points of its own for the field's response): 1.9 min on 4 vCPUs (Intel Xeon Platinum 8259CL).", "r²SCAN single point with Berry-phase polarisation, 5 runs (8 atoms, 147 k-points): 14 to 38 s each on 4 vCPUs (AMD EPYC), summing to 2.1 min.", "Together these used 16 vCPU-minutes."]}}